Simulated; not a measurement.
{"material": "amorphous SiO₂/largely crystalline HfO₂ with an oxide layer of 50% Al and 50% Mg", "family": "dipole layers between amorphous silica and largely crystalline hafnia", "design": {"dopant": "Al", "codopant": "Mg", "share": 50}, "added_cations_1e14_per_cm2": {"Al": 3.63, "Mg": 3.63}, "method": "Learned potentials made this structure. NEP89 quenched the two films, and PET-MAD relaxed them, and then, with every mass set to 25 u, melted the middle of the stack at 5000 K, held it at 3200 K for 4.5 ps, cooled it to 1400 K in 9 ps and then to 100 K, and relaxed it. r²SCAN at 500 eV (PAW, Γ point, dipole correction) then relaxed it for up to 12 steps, towards 0.12 eV/Å. Atoms tagged 0 stayed where the potentials put them, and those tagged 2 moved as one body. The undoped stacks' and crystalline oxides' values were calculated beforehand in the DFT code, with the same PAW files. A threshold shift is the vacuum step of a blank, which is the same stack with a layer of HfO₂, less this stack's.", "check_against_measurements": "This method missed its check: for six elements, differences between mean shifts were 0.32 V off, where 0.25 was allowed and predicting no change gives 0.44. That supports a large change's direction, and not its size. The other quantities are unchecked. Measured with Al alone, in other stacks: +40 mV for each 10¹⁴/cm² (Suarez-Segovia et al., IEEE Electron Device Letters), and +0.12 V for 0.56 nm of its oxide (Zheng et al., IEEE Transactions on Electron Devices, 2022).", "limits": "There is no silicon channel, gate metal or fixed charge, and the layer was put at the interface by hand. The potentials have no explicit long-range electrostatics. PET-MAD's energies favour large dipoles more than r²SCAN's do, so it probably exaggerates differences between layers. The slab's free faces can set its gap. The melt's height is fixed by an assumed volume for each oxide, which the added thickness mostly repeats.", "note": "This is one small glass. Its step scatters from glass to glass by 0.6 to 1.2 V, depending on the layer, so only the mean of many is a prediction. A state's shares are as the DFT code divides it among the atoms, and another division would give other shares.", "zero_of_the_shifts": "The blank only adds HfO₂ to HfO₂, which should shift nothing, yet its vacuum step lies 0.26 ± 0.05 V from that of the stack with no layer, for an unknown cause. So the zero of these shifts is unsure by about that much, and those from the blank were mostly more negative than the measured ones.", "threshold_shift_of_all_cells_V": {"mean": -0.264, "standard_error": 0.083, "cells": 128, "mean_from_the_stack_with_no_layer": 0.0}, "r2SCAN": {"vacuum_step_hafnia_less_silica_eV": -0.325, "slab_gap_eV": 3.961, "highest_filled_state_shares": {"O": 0.94, "Si": 0.04, "Hf": 0.01, "Mg": 0.01, "Al": 0.01}, "lowest_empty_state_shares": {"O": 0.62, "Si": 0.15, "Hf": 0.12, "Mg": 0.09, "Al": 0.01}, "threshold_shift_V": -1.58, "largest_force_left_eV_per_angstrom": 0.145, "dopants": {"Al": {"effective_coordination_number": 3.85, "oxygen_bond_angstrom": 1.763, "share_of_its_oxygens_on_Si": 0.67, "share_of_its_oxygens_on_Hf": 0.4}, "Mg": {"effective_coordination_number": 3.8, "oxygen_bond_angstrom": 1.971, "share_of_its_oxygens_on_Si": 0.64, "share_of_its_oxygens_on_Hf": 0.57}}, "Si_O_Si_bridges": 38, "oxygens_on_one_Si": 19, "O_O_bonds": 0}, "structure_from_the_learned_potentials": {"cell_angstrom": [10.5, 10.5, 28.0], "elements": "O O O O O Si O Si O O O O Si O Si O Si O Si O O O O Si O Si Si Si O Si O O O Si O Si Si O Si Si O O Si O O Si O Si O O O O O O O Si Si O O O O Si O O O O O O Si O O Si O Hf O O O O Hf Hf O O Hf O O Hf O O Hf O Hf O O O O O Hf O Hf O O O O O O O Hf O O O Hf Hf Hf O O Hf O Hf Hf O O O Hf Hf Hf O O O O O O Hf Hf Hf O O Hf O O O O O O Hf Mg O Al O Mg O Al O Al O Mg O O O O O Al Mg", "tags": "000101110101011001100000000101101110000000101101110011000101111110111101122221211211221121212222121122221221211221121212221111222112111211111212111111111111111111", "positions_angstrom": [[1.98, 3.914, 7.874], [7.871, 2.614, 7.991], [5.545, 5.747, 6.495], [4.883, 8.181, 10.284], [4.013, 0.08, 5.915], [4.276, 2.944, 12.33], [4.828, 5.648, 10.365], [7.536, 0.012, 10.872], [9.98, 6.447, 5.114], [7.6, 3.693, 14.363], [4.756, 4.007, 8.263], [0.524, 3.104, 11.554], [0.583, 4.335, 8.603], [7.094, 9.24, 10.017], [1.868, 7.182, 12.701], [0.914, 9.46, 8.853], [7.845, 2.907, 6.376], [5.388, 3.924, 12.953], [1.988, 0.119, 9.452], [8.814, 4.104, 5.855], [8.344, 1.584, 5.541], [6.611, 7.559, 8.172], [1.002, 4.284, 5.46], [5.262, 9.753, 6.531], [1.362, 9.98, 6.339], [8.335, 0.04, 6.063], [10.143, 5.045, 5.954], [8.249, 10.001, 13.891], [5.351, 8.254, 5.908], [5.941, 8.07, 14.345], [7.319, 8.927, 14.67], [2.798, 0.661, 8.167], [9.162, 4.972, 12.568], [5.53, 0.346, 13.446], [2.874, 3.168, 12.941], [9.176, 7.733, 5.752], [5.084, 4.227, 6.694], [10.095, 8.07, 7.049], [2.203, 3.553, 6.285], [0.196, 9.522, 7.404], [6.27, 3.27, 6.126], [4.989, 9.603, 8.118], [7.511, 2.589, 9.582], [9.394, 0.018, 7.318], [7.09, 0.014, 12.594], [5.093, 4.178, 9.835], [2.123, 1.965, 5.98], [3.862, 6.941, 10.454], [5.868, 1.073, 14.892], [6.693, 3.904, 9.95], [6.756, 10.362, 6.402], [8.835, 9.25, 5.134], [2.768, 6.944, 9.307], [1.38, 9.869, 16.162], [10.26, 2.956, 8.776], [2.582, 0.539, 6.568], [6.294, 7.138, 6.625], [2.445, 9.977, 10.8], [7.734, 7.048, 5.944], [6.239, 6.696, 13.586], [4.759, 1.33, 12.498], [9.036, 4.517, 14.093], [8.758, 2.508, 10.615], [6.777, 1.213, 10.086], [0.751, 1.056, 10.092], [10.331, 5.324, 7.556], [4.28, 3.087, 10.683], [0.501, 5.248, 9.986], [10.322, 2.378, 10.309], [5.784, 5.092, 15.784], [3.7, 4.014, 5.877], [5.867, 8.653, 9.143], [6.982, 2.278, 16.939], [1.87, 7.23, 21.359], [5.368, 0.547, 22.886], [0.12, 0.861, 21.06], [5.367, 3.354, 22.824], [3.719, 2.246, 17.312], [8.871, 1.98, 21.354], [5.313, 1.057, 17.366], [1.78, 9.996, 18.776], [1.868, 0.548, 22.882], [3.635, 3.661, 18.749], [5.714, 9.978, 18.538], [5.371, 8.608, 22.832], [5.371, 7.231, 21.363], [3.252, 7.569, 17.242], [1.876, 2.24, 19.146], [3.621, 9.896, 22.458], [1.862, 7.502, 19.295], [0.122, 9.898, 22.456], [5.565, 4.685, 18.614], [3.619, 0.862, 21.066], [8.87, 5.795, 22.884], [5.365, 5.794, 22.886], [7.124, 8.639, 20.881], [1.95, 0.985, 17.143], [0.12, 6.114, 21.064], [0.065, 8.846, 18.752], [5.246, 7.511, 19.129], [1.868, 5.794, 22.88], [3.619, 6.114, 21.064], [1.866, 3.355, 22.819], [7.119, 6.115, 21.071], [1.255, 5.716, 12.835], [3.613, 3.384, 20.869], [0.117, 4.644, 22.448], [9.567, 9.287, 13.366], [0.119, 8.635, 20.878], [8.716, 4.643, 18.258], [0.1, 3.409, 18.78], [3.616, 4.644, 22.45], [5.368, 1.98, 21.357], [8.859, 2.336, 19.316], [3.308, 7.083, 11.975], [7.121, 9.897, 22.462], [5.44, 2.143, 19.172], [1.868, 1.979, 21.35], [7.242, 8.606, 18.766], [1.873, 8.606, 22.828], [8.868, 3.356, 22.823], [0.115, 3.385, 20.866], [1.806, 6.14, 17.763], [5.159, 6.274, 17.16], [8.972, 6.233, 17.106], [8.841, 9.731, 18.313], [7.118, 3.388, 20.871], [7.12, 0.865, 21.072], [8.871, 8.607, 22.836], [0.139, 7.387, 17.266], [0.092, 2.117, 17.251], [7.118, 4.645, 22.455], [7.164, 3.388, 18.732], [3.606, 8.905, 18.718], [8.94, 7.371, 19.27], [8.874, 0.548, 22.883], [0.451, 9.938, 11.668], [1.799, 4.746, 19.178], [3.438, 5.068, 17.262], [7.198, 7.167, 17.297], [8.508, 0.877, 14.68], [3.628, 8.638, 20.876], [1.051, 0.42, 13.166], [8.871, 7.234, 21.364], [0.646, 9.517, 14.502], [5.01, 9.322, 13.644], [7.352, 2.105, 15.191], [1.958, 8.075, 14.054], [1.0, 7.222, 9.721], [5.048, 7.822, 15.662], [0.56, 3.226, 15.936], [9.116, 10.44, 10.997], [6.101, 4.984, 14.085], [0.818, 7.928, 11.581], [3.169, 8.752, 15.593], [0.48, 4.697, 16.955], [8.963, 5.703, 15.21], [10.231, 3.453, 14.435], [3.771, 10.221, 16.993], [1.837, 2.169, 15.458], [0.226, 4.832, 11.782], [1.354, 2.295, 13.479]]}, "structure_after_r2SCAN": {"cell_angstrom": [10.5, 10.5, 28.0], "elements": "O O O O O Si O Si O O O O Si O Si O Si O Si O O O O Si O Si Si Si O Si O O O Si O Si Si O Si Si O O Si O O Si O Si O O O O O O O Si Si O O O O Si O O O O O O Si O O Si O Hf O O O O Hf Hf O O Hf O O Hf O O Hf O Hf O O O O O Hf O Hf O O O O O O O Hf O O O Hf Hf Hf O O Hf O Hf Hf O O O Hf Hf Hf O O O O O O Hf Hf Hf O O Hf O O O O O O Hf Mg O Al O Mg O Al O Al O Mg O O O O O Al Mg", "tags": "000101110101011001100000000101101110000000101101110011000101111110111101122221211211221121212222121122221221211221121212221111222112111211111212111111111111111111", "positions_angstrom": [[1.98, 3.914, 7.874], [7.871, 2.614, 7.991], [5.545, 5.747, 6.495], [4.898, 8.089, 10.276], [4.013, 0.08, 5.915], [4.294, 2.69, 12.195], [4.745, 5.528, 10.435], [7.569, -0.045, 10.788], [9.98, 6.447, 5.114], [7.632, 3.431, 14.152], [4.756, 4.007, 8.263], [0.582, 3.084, 11.499], [0.583, 4.335, 8.603], [7.099, 9.186, 9.969], [1.822, 7.141, 12.661], [0.914, 9.46, 8.853], [7.845, 2.907, 6.376], [5.492, 3.589, 12.762], [2.004, 0.105, 9.458], [8.814, 4.104, 5.855], [8.344, 1.584, 5.541], [6.611, 7.559, 8.172], [1.002, 4.284, 5.46], [5.262, 9.753, 6.531], [1.362, 9.98, 6.339], [8.335, 0.04, 6.063], [10.143, 5.045, 5.954], [8.235, 9.783, 13.741], [5.351, 8.254, 5.908], [5.985, 7.768, 14.066], [7.325, 8.652, 14.437], [2.798, 0.661, 8.167], [9.144, 4.871, 12.424], [5.496, 0.083, 13.236], [2.951, 2.989, 12.899], [9.176, 7.733, 5.752], [5.084, 4.227, 6.694], [10.095, 8.07, 7.049], [2.203, 3.553, 6.285], [0.196, 9.522, 7.404], [6.27, 3.27, 6.126], [4.989, 9.603, 8.118], [7.521, 2.564, 9.581], [9.394, 0.018, 7.318], [7.088, -0.152, 12.465], [5.066, 4.093, 9.84], [2.123, 1.965, 5.98], [3.848, 6.872, 10.455], [5.817, 0.809, 14.676], [6.67, 3.85, 9.968], [6.756, 10.362, 6.402], [8.835, 9.25, 5.134], [2.784, 6.902, 9.282], [0.64, 9.688, 16.481], [10.26, 2.956, 8.776], [2.582, 0.539, 6.568], [6.294, 7.138, 6.625], [2.469, 9.923, 10.782], [7.734, 7.048, 5.944], [6.286, 6.404, 13.298], [4.705, 1.049, 12.285], [9.025, 4.331, 13.923], [8.774, 2.468, 10.611], [6.807, 1.166, 10.03], [0.773, 1.035, 10.089], [10.331, 5.324, 7.556], [4.245, 2.912, 10.559], [0.526, 5.246, 9.973], [10.337, 2.351, 10.291], [5.779, 4.807, 15.546], [3.7, 4.014, 5.877], [5.844, 8.624, 9.134], [6.867, 2.009, 16.678], [1.805, 6.961, 21.061], [5.302, 0.278, 22.588], [0.054, 0.592, 20.762], [5.301, 3.085, 22.526], [3.622, 2.007, 17.078], [8.805, 1.711, 21.056], [5.169, 0.798, 17.016], [1.882, 9.803, 18.662], [1.802, 0.278, 22.584], [3.583, 3.439, 18.482], [5.536, 9.668, 18.128], [5.306, 8.338, 22.535], [5.305, 6.962, 21.065], [3.224, 7.33, 16.922], [1.768, 2.0, 18.854], [3.555, 9.627, 22.16], [1.804, 7.276, 18.97], [0.056, 9.629, 22.158], [5.5, 4.418, 18.355], [3.554, 0.593, 20.768], [8.805, 5.526, 22.586], [5.3, 5.525, 22.588], [7.058, 8.37, 20.583], [1.804, 0.79, 17.089], [0.054, 5.845, 20.766], [0.079, 8.707, 18.29], [5.179, 7.221, 18.855], [1.803, 5.525, 22.582], [3.554, 5.845, 20.766], [1.801, 3.085, 22.521], [7.054, 5.846, 20.773], [1.241, 5.667, 12.849], [3.548, 3.115, 20.571], [0.052, 4.374, 22.151], [9.584, 9.117, 13.239], [0.054, 8.365, 20.58], [8.624, 4.37, 18.012], [-0.032, 3.229, 18.521], [3.55, 4.375, 22.152], [5.303, 1.711, 21.059], [8.78, 2.073, 19.03], [3.28, 7.044, 11.971], [7.056, 9.628, 22.164], [5.372, 1.844, 18.875], [1.803, 1.71, 21.052], [7.19, 8.368, 18.493], [1.807, 8.336, 22.53], [8.803, 3.087, 22.525], [0.049, 3.116, 20.568], [1.76, 5.898, 17.479], [5.123, 5.997, 16.916], [8.89, 6.017, 16.952], [8.741, 9.515, 18.129], [7.052, 3.119, 20.573], [7.054, 0.596, 20.775], [8.806, 8.337, 22.538], [0.089, 7.102, 16.974], [-0.049, 1.921, 17.032], [7.052, 4.376, 22.157], [7.08, 3.079, 18.468], [3.562, 8.638, 18.442], [8.844, 7.089, 18.934], [8.809, 0.279, 22.586], [0.447, 9.842, 11.636], [1.758, 4.517, 18.91], [3.396, 4.82, 16.984], [7.116, 6.937, 17.02], [8.475, 0.641, 14.547], [3.563, 8.369, 20.578], [1.01, 0.3, 13.142], [8.805, 6.964, 21.066], [0.546, 9.496, 14.58], [5.028, 9.039, 13.404], [7.304, 1.872, 14.979], [1.892, 8.083, 13.991], [1.006, 7.204, 9.637], [5.091, 7.5, 15.366], [0.497, 2.975, 15.735], [9.145, 10.39, 10.908], [6.15, 4.713, 13.871], [0.811, 7.84, 11.503], [3.38, 8.449, 15.263], [0.42, 4.452, 16.719], [8.87, 5.479, 15.043], [10.255, 3.293, 14.209], [3.541, 10.01, 16.53], [1.72, 1.836, 15.294], [0.245, 4.803, 11.745], [1.37, 2.175, 13.337]]}, "run_times": ["melt and quench of 2 cells with the learned potential PET-MAD, 64 runs (162 atoms): 2,383 to 5,736 s each on 4 vCPUs (AMD EPYC, Intel Xeon).", "r²SCAN relaxation, 128 runs (162 atoms): 90 to 1,083 s each on 16 vCPUs (AMD EPYC, Intel Xeon).", "HSE06 single point, 4 runs (162 atoms): 473 to 665 s each on 16 vCPUs (AMD EPYC, Intel Xeon)."]}